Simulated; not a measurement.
{"formula": "Ca2AgO3", "space_group": "C2/m", "property": "band gap and magnetic moments under pressure", "method": {"name": "r²SCAN, from cells of slightly less and more volume with the shape and atoms relaxed, at 0 K", "program": "dft", "known_error": "In our tests of r²SCAN on nine mostly stiff crystals without moments, the gap's dE/d ln V was on average 1.0 eV from the measured one and its dE/dP 7 meV per GPa, though a soft crystal's error per GPa can be many times that, and those tests say nothing of a magnet's slopes."}, "notes": ["The remaining notes are on the crystal's structure and ground state.", "r²SCAN can choose the wrong magnetic order, or give one to a crystal that really has none."], "caution": "Some of these results are doubtful; see the notes after them.", "values": {"gap_slope_with_pressure_meV_per_GPa": 5.9, "gap_slope_with_log_volume_eV": -0.6, "least_direct_gap_slope_with_log_volume_eV": -0.59, "log_moment_slope_with_log_volume": -1.04, "hydrostatic_bulk_modulus_GPa": 101}, "structure": {"cell": {"a": 10.363, "b": 4.633, "c": 3.444, "beta": 102.18}, "sites": [["Ag", "2a", 0, 0, 0], ["Ca", "4i", 0.3346, 0, 0.3451], ["O", "2b", 0, 0.5, 0], ["O", "4i", 0.1743, 0, 0.746]], "relaxed_in": "r²SCAN", "starting_structure": "a calculated one from the Alexandria database"}, "ground_state": {"method": "r²SCAN", "program": "dft", "energy_above_hull_meV_per_atom": 39, "band_gap_eV": 0.23, "magnetic_order": "antiferromagnetic"}, "notes_on_the_results": {"notes": ["With 1% less and more volume (steps of 0.01 in ln V), and the shape and atoms relaxed, in the same magnetic order, the pressure changes by +1.05 and −0.98 GPa, which is a bulk modulus of 101 GPa. Each 1% of volume changes a by 0.27%, b by 0.24% and c by 0.41%, and the angles too.", "The r²SCAN gap changes by +6 meV when squeezed and by −6 meV when stretched, so dE/d ln V is −0.60 eV and dE/dP is 5.9 meV per GPa.", "The least direct gap changes by +6 meV when squeezed and by −6 meV when stretched, so its dE/d ln V is −0.59 eV and its dE/dP is 5.8 meV per GPa.", "The integral of the spin density's size, which is 0.07 μB per atom, changes by +0.95% when squeezed and by −1.13% when stretched, so d ln m/d ln V is −1.04.", "A slope of under 1 eV in the volume is within the method's error, so even its sign is unsure.", "The remaining notes are on the crystal's structure and ground state.", "Learned potentials relaxed some other structures of this formula and put them higher, and DFT didn't calculate them, so one may still be lower.", "In r²SCAN, a gap as narrow as this crystal's is often half the real one, or less."]}, "run_times": {"this_property": ["r²SCAN relaxation in a fixed cell, 9 runs (12 atoms, 252 k-points, spin-polarised): from 20 s (1 step) to 45 s (4 steps) on 16 vCPUs, summing to 4.3 min.", "r²SCAN single point with band energies, 3 runs (12 atoms, 252 k-points, spin-polarised): from 31 s (bands at 435 k-points) to 38 s (bands at 411 k-points) on 16 vCPUs (AMD EPYC), summing to 1.7 min.", "Together these used 97 vCPU-minutes."]}}